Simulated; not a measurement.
{"formula": "Ta3NbPt", "space_group": "P2_1/m", "property": "relaxed structure and formation energy", "method": {"name": "r²SCAN", "program": "dft", "known_error": "On alloys and other crystals with few anions or none in our tests, it missed measured formation enthalpies by 0.05 eV per atom and volumes by 1.5% on average. Its competing phases and elements may have used any of our builds. Put on one zero, their energies agreed within 0.13 meV per atom in nine of ten, but about one magnetic run in fifty ended in another state."}, "notes": ["A learned potential took the relaxation's first steps, and DFT finished it. No distortion of lower symmetry was looked for, except any that an order of spins or orbitals brings, so the crystal may be unstable against one.", "The values with spin–orbit coupling rest on a further run, with no atom moved. All the others leave it out.", "The hull is built from a list of measured and predicted phases of these elements, in the same method. Most of those were relaxed by a learned potential and then loosely by DFT, which in a few left the potential's cell as it was.", "In our tests the cohesive energies of 22 transition metals missed by 0.4 eV per atom on average, and a compound carries its elements' errors in proportion.", "The states at the Fermi level are averaged over about 0.1 eV.", "A label such as Ta1 counts that element's sites, in the structure's order.", "The formation energy is relative to bcc Ta, bcc Nb and fcc Pt.", "Our list of phases has no other structure of this formula, so none was compared."], "structure": {"cell": {"a": 7.122, "b": 3.377, "c": 7.215, "beta": 90.51}, "sites": [["Ta", "2e", 0.1488, 0.25, 0.0482], ["Ta", "2e", 0.3464, 0.25, 0.4462], ["Ta", "2e", 0.7522, 0.25, 0.2599], ["Nb", "2e", 0.5497, 0.25, 0.8482], ["Pt", "2e", 0.9484, 0.25, 0.6622]], "relaxed_in": "r²SCAN", "before_relaxation": {"source": "a calculated one from the Alexandria database", "space_group": "P2_1/m", "cell": {"a": 7.17, "b": 3.389, "c": 7.25, "beta": 90.53}, "sites": [["Ta", "2e", 0.149, 0.25, 0.0475], ["Ta", "2e", 0.3463, 0.25, 0.4467], ["Ta", "2e", 0.7515, 0.25, 0.2599], ["Nb", "2e", 0.5497, 0.25, 0.8481], ["Pt", "2e", 0.9487, 0.25, 0.6625]]}}, "values": {"formation_energy_eV_per_atom": -0.319, "energy_above_hull_meV_per_atom": 76, "cohesive_energy_eV_per_atom": 7.52, "band_gap_eV": 0.0, "states_at_fermi_level_per_eV_per_atom": 0.63, "unenhanced_sommerfeld_coefficient_mJ_per_K2_per_mol_of_atoms": 1.49, "density_g_per_cm3": 15.9, "volume_Å3_per_atom": 17.35, "magnetic_order": "none", "formation_energy_with_spin_orbit_eV_per_atom": -0.321, "band_gap_with_spin_orbit_eV": 0.0, "states_at_fermi_level_with_spin_orbit_per_eV_per_atom": 0.64, "dimensions_of_bonding": 3, "is_polar": false, "nearest_neighbours_Å": {"Ta–Pt": 2.77, "Ta–Nb": 2.82}, "neighbours": {"Ta1": "3 Pt (2 at 2.78 and 1 at 3.12 Å), 8 Ta at 2.79 to 3.38 Å and 3 Nb (2 at 2.83 and 1 at 3.21 Å)", "Ta2": "3 Pt (2 at 2.80 and 1 at 3.25 Å), 8 Ta at 2.81 to 3.38 Å and 3 Nb (2 at 2.82 and 1 at 3.23 Å)", "Ta3": "3 Pt (2 at 2.77 and 1 at 3.21 Å), 8 Ta at 2.81 to 3.38 Å and 3 Nb (2 at 2.84 and 1 at 3.29 Å)", "Nb": "9 Ta (6 at 2.82 to 2.84 and 3 at 3.21 to 3.29 Å), 4 Nb (2 at 2.86 and 2 at 3.38 Å) and 1 Pt at 3.15 Å", "Pt": "9 Ta at 2.77 to 3.25 Å, 2 Pt at 2.98 Å and 1 Nb at 3.15 Å"}, "lowest_mixture_of_other_formulas": [{"formula": "Ta13Pt3", "space_group": "Pmmm", "share_of_atoms": 0.708, "formation_energy_eV_per_atom": -0.381, "structure_is_from": "our own calculations"}, {"formula": "TaNb5Pt2", "space_group": "P-4m2", "share_of_atoms": 0.2, "formation_energy_eV_per_atom": -0.46, "structure_is_from": "OQMD"}, {"formula": "Nb13Pt3", "space_group": "Fm-3", "share_of_atoms": 0.092, "formation_energy_eV_per_atom": -0.37, "structure_is_from": "our own calculations"}], "energy_above_that_mixture_meV_per_atom": 76}, "notes_on_the_results": {"notes": ["No lower state came from starting with parallel spins."]}, "run_times": {"relaxation_and_ground_state": ["The learned potential PET-MAD, first guess at the structure, which DFT may not use (10 atoms): 14 s on 4 vCPUs (AMD EPYC).", "r²SCAN single point, 2 runs (10 atoms): 14 s (192 k-points, light settings) and 18 s (60 k-points, spin-polarised) on 4 vCPUs (AMD EPYC).", "r²SCAN single point, 3 runs (10 atoms): from 8 s to 13 s (both of those: 192 k-points, spin-polarised, light settings) on 16 vCPUs (AMD EPYC), summing to 33 s.", "r²SCAN relaxation (10 atoms, 216 k-points, 7 steps): 17 s on 16 vCPUs (AMD EPYC).", "r²SCAN single point with band energies (10 atoms, 252 k-points, bands at 347 k-points): 16 s on 16 vCPUs (AMD EPYC).", "r²SCAN single point with density of states (10 atoms, 108 k-points, 864-point k-mesh for the density of states): 10 s on 16 vCPUs (AMD EPYC).", "r²SCAN+SOC single point with density of states (10 atoms, 108 k-points, 864-point k-mesh for the density of states): 43 s on 16 vCPUs (AMD EPYC).", "Together these used 35 vCPU-minutes."]}}